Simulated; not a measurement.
{"formula": "TiSn3O8", "space_group": "Immm", "property": "Seebeck coefficient against doping and temperature", "of": {"carriers": "holes"}, "method": {"name": "Boltzmann equation at a constant relaxation time, on HSE06's bands with spin–orbit coupling, as our own script fitted them to its levels and r²SCAN's", "program": "The DFT code and BoltzTraP2 26.3.1"}, "notes": ["BoltzTraP2 interpolated the bands from 171 k-points that symmetry leaves distinct, and misses further points near the edges by about 1 meV.", "Each mass is that of one parabolic band with as many holes and the same conductivity or Seebeck coefficient.", "The values without an axis are for grains of all orientations side by side.", "While one sign of carrier conducts, the coefficient depends on how the relaxation time changes with energy, and not on its length. The second set of values has scattering in proportion to the density of states, which in doped crystals missed measurements by more, nearly always falling short, and sometimes had the wrong sign.", "The highest power factor is sought among the dopings of 10¹⁷ to 10²¹ per cm³ that give the coefficient the carriers' own sign, and leave the Fermi level within 0.5 eV of the gap.", "Doping only moves the Fermi level in the static crystal's bands, which is crude at 10²¹ per cm³. Phonon drag and polarons are left out, and whether the crystal can be so doped or so heated isn't calculated.", "The remaining notes are on the crystal's structure and ground state.", "The gap in r²SCAN is typically 20 to 30% too narrow, by our tests."], "caution": "Some of these results are doubtful; see the notes after them.", "values": {"net_doping_per_cm3": [1e+18, 1e+19, 1e+20, 1e+21], "seebeck_coefficient_microvolt_per_K": {"300 K": [550, 353, 170, 49], "600 K": [646, 448, 255, 97], "900 K": [705, 507, 311, 140]}, "seebeck_coefficient_with_scattering_by_density_of_states_microvolt_per_K": {"300 K": [492, 297, 124, 18], "600 K": [586, 388, 198, 44], "900 K": [638, 440, 245, 72]}, "seebeck_coefficient_by_axis_microvolt_per_K": {"a": {"300 K": [550, 354, 170, 52], "600 K": [648, 450, 257, 103], "900 K": [710, 512, 317, 147]}, "b": {"300 K": [551, 354, 172, 51], "600 K": [648, 450, 258, 99], "900 K": [707, 509, 314, 142]}, "c": {"300 K": [549, 352, 168, 45], "600 K": [641, 443, 250, 90], "900 K": [698, 500, 304, 132]}}, "conductivity_over_relaxation_time_1e18_per_ohm_m_s": {"300 K": [0.017, 0.17, 1.7, 14], "600 K": [0.016, 0.16, 1.5, 13], "900 K": [0.014, 0.14, 1.4, 12]}, "conductivity_over_relaxation_time_by_axis_1e18_per_ohm_m_s": {"a": {"300 K": [0.014, 0.14, 1.4, 12], "600 K": [0.013, 0.13, 1.3, 11], "900 K": [0.012, 0.12, 1.2, 11]}, "b": {"300 K": [0.019, 0.19, 1.8, 16], "600 K": [0.018, 0.18, 1.7, 15], "900 K": [0.016, 0.16, 1.6, 14]}, "c": {"300 K": [0.019, 0.19, 1.8, 14], "600 K": [0.017, 0.17, 1.6, 13], "900 K": [0.014, 0.14, 1.4, 12]}}, "fermi_level_below_the_valence_band_top_eV": {"300 K": [-0.1, -0.04, 0.04, 0.2], "600 K": [-0.26, -0.14, -0.01, 0.19], "900 K": [-0.44, -0.26, -0.08, 0.16]}, "conductivity_mass_in_electron_masses": {"300 K": [1.6, 1.6, 1.7, 2.0], "600 K": [1.8, 1.8, 1.8, 2.1], "900 K": [2.0, 2.0, 2.0, 2.3]}, "seebeck_mass_in_electron_masses": {"300 K": [1.5, 1.6, 1.6, 1.7], "600 K": [1.6, 1.6, 1.6, 1.7], "900 K": [1.7, 1.7, 1.7, 1.8]}, "highest_power_factor_over_relaxation_time_1e10_W_per_m_K2_s": {"300 K": 5.1, "600 K": 13, "900 K": 24}, "doping_at_that_power_factor_per_cm3": {"300 K": 2e+20, "600 K": 5e+20, "900 K": 1e+21}, "seebeck_coefficient_at_that_power_factor_microvolt_per_K": {"300 K": 129, "600 K": 142, "900 K": 142}, "gap_of_these_bands_eV": 3.76}, "structure": {"cell": {"a": 6.291, "b": 6.669, "c": 6.681}, "sites": [["Ti", "2a", 0, 0, 0], ["Sn", "2b", 0, 0.5, 0.5], ["Sn", "4f", 0.2492, 0.5, 0], ["O", "4g", 0, 0.2997, 0], ["O", "4h", 0, 0.1964, 0.5], ["O", "8m", 0.2392, 0, 0.1906]], "relaxed_in": "r²SCAN", "starting_structure": "an ordered model of a disordered alloy, made by putting other elements into a structure from the Materials Project or the Crystallography Open Database and relaxing it with the learned potential PET-OMat"}, "ground_state": {"method": "r²SCAN", "program": "dft", "energy_above_hull_meV_per_atom": 28, "magnetic_order": "none"}, "notes_on_the_results": {"notes": ["The bands are r²SCAN's, corrected by a fit to HSE06's own levels at 44 k-points. Near the edges the fit misses a point that is left out of it by about 6 meV, on average.", "The bands have a gap of 3.76 eV, against a gap of 2.47 eV in r²SCAN with spin–orbit coupling.", "Within 0.3 eV of their top, the valence bands have maxima at Γ (one valley)."], "on_the_method": {"known_error": "In our only tests with gaps over 1 eV in r²SCAN, on three oxides and TiCoSb, whose gaps reach 2.2 eV, it fell short of all 14 measured coefficients, typically by a third."}}, "run_times": {"this_property": ["r²SCAN+SOC single point with band energies, 5 runs (12 atoms, 4×4×4 k-mesh): from 5 s (bands at 8 k-points) to 19 s (bands at 106 k-points) on 16 vCPUs, summing to 54 s.", "Gaussian-process model of a hybrid's correction to the bands, 3 runs: 2 s each on 4 vCPUs (AMD EPYC), summing to 6 s.", "HSE06+SOC single point with band energies, 2 runs (12 atoms, 3×3×3 k-mesh, light settings): 63 s (bands at 20 k-points) and 65 s (bands at 16 k-points) on 16 vCPUs (AMD EPYC).", "BoltzTraP2, band interpolation and Boltzmann transport (12 atoms, 12 bands, 171 irreducible k-points): 10 s on 4 vCPUs (AMD EPYC).", "BoltzTraP2, band interpolation and search for valleys (12 atoms, 12 bands, 171 irreducible k-points): 4 s on 4 vCPUs (AMD EPYC).", "Together these used 50 vCPU-minutes."]}}